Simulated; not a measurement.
{"formula": "Sr2PtAg", "space_group": "Amm2", "property": "orbital make-up of the electronic states", "method": {"name": "r²SCAN, with Löwdin's projections of the states", "program": "our DFT code", "known_error": "In our tests on 61 crystals, our DFT code and VASP agreed within 0.05 eV on a centre and 1 point on a share nine times in ten, but another choice of orbitals often changes a share by 10 to 60% of itself, and typically moves a centre by 0.1 eV, or by 0.3 for an early metal's d and 0.7 for a metal's p."}, "notes": ["Our DFT code projects the states on free atoms' orbitals, made orthogonal by Löwdin's method, and our own script averages over energy, so counts and shares are approximate.", "A shell's centre is the mean energy of the middle 80% of its filled states, over all its element's atoms, and its marks are the means around their 10% and 90% points. Its count includes its share of the bonds, so a formally empty shell has one too.", "Energies are from the Fermi level, and states are counted down to −12 eV. A shell may have gaps between its marks, so its centre is a mean and needn't be a level. Weight in a distant band can pull a mark far out, and the centre too.", "Densities of states are of both spins, and are converged to about 5%, except beside narrow peaks and in dips. Those at the Fermi level are averaged over about 0.1 eV, so beside a steep edge they take in its tail.", "The empty d shell of Sr is projected on for the shares, and not for the counts.", "The d shell of Sr is wide enough to take in part of the neighbours' states, so its weight at the Fermi level can be too high.", "These states are calculated without spin–orbit coupling, which would split Pt 5d."], "caution": "Some of these results are doubtful; see the notes after them.", "values": {"filled_shells": {"Pt 5d": {"electrons_per_atom": 9.5, "centre_eV": -2.54, "lower_mark_eV": -3.5, "upper_mark_eV": -2.0}, "Ag 4d": {"electrons_per_atom": 9.9, "centre_eV": -5.23, "lower_mark_eV": -5.5, "upper_mark_eV": -4.5}}, "states_at_the_fermi_level_per_eV_per_atom": 0.41, "mean_states_per_eV_per_atom_in_ranges_from_the_fermi_level": {"−1.5 to 0 eV": 0.34, "−0.3 to 0 eV": 0.38, "0 to 0.3 eV": 0.46, "0 to 1.5 eV": 0.69}, "shares_at_the_fermi_level_percent": {"Sr 4d": 49, "Pt 5d": 8, "Ag 4d": 1, "the rest": 42}, "states_at_the_fermi_level_per_eV_per_atom_of_its_element": {"Sr 4d": 0.4, "Pt 5d": 0.13, "Ag 4d": 0.02}}, "structure": {"cell": {"a": 4.619, "b": 4.314, "c": 11.446}, "sites": [["Sr", "2a", 0, 0, 0], ["Sr", "2b", 0.5, 0, 0.2789], ["Pt", "2a", 0, 0, 0.7137], ["Ag", "2b", 0.5, 0, 0.5714]], "relaxed_in": "r²SCAN", "starting_structure": "a calculated one from the Alexandria database"}, "ground_state": {"method": "r²SCAN", "program": "our DFT code", "energy_above_hull_meV_per_atom": 18, "magnetic_order": "none"}, "notes_on_the_results": {"notes": ["Within 1.5 eV of the Fermi level the density of states, per eV and atom and averaged over about 0.1 eV, is highest (1.07) at −1.40 eV. It stays above half of that from −1.68 to −1.27 eV, which reaches beyond those 1.5 eV. Within 1.5 eV of the Fermi level it is lowest (0.057) at −1.10 eV.", "The rest of the states lies in shells that aren't named, such as most elements' outer s, or in no orbital, as between the atoms. At the Fermi level it is so large that the named shells are a poor description. Most metals' empty p shells aren't projected on, so their neighbours' counts and shares take in part of that weight.", "The remaining notes are on the crystal's structure and ground state.", "The crystal lies 18 meV per atom above another structure of this formula, one from OQMD in space group P2_1/m."]}, "run_times": {"this_property": ["Our DFT code, r²SCAN single point with density of states, 2 runs (4 atoms, 648 k-points, 3,584-point k-mesh for the density of states): 30 s each on 16 vCPUs (AMD EPYC).", "Of these, the runs added for the analysis of the shells (methods run: r²SCAN) used 8.0 vCPU-minutes.", "Of these, the runs added for the analysis of the Fermi level (methods run: r²SCAN) used 8.0 vCPU-minutes.", "A calculation may also rest on runs that weren't added for it."]}}